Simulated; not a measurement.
{"material": "amorphous Al₆₉B₁₆Si₁₅ oxide", "family": "silicate glasses and oxynitrides", "design": {"base": "Al", "second": "B", "second_percent": 16, "third": "Si", "third_percent": 15, "fourth": null, "fourth_percent": 0, "nitrogen": 0}, "nominal_atomic_percent": {"Al": 26.8, "B": 6.21, "O": 61.17, "Si": 5.83}, "method": "One cell of this glass, which learned potentials quenched from the melt and DFT then relaxed. One cell's values scatter about the glass's. Springs kept the hot anions from pairing. So fast a quench leaves more disorder than a real glass has, and the composition may really crystallise or unmix. VASP then calculated the cells in r²SCAN+rVV10 at one k-point, without spin. A cell counts as relaxed if no force is over 0.15 eV/Å. A learned potential proposes how the ions follow a strain or a field, and directions in which it slides are pinned. That can leave one cell's modulus a fifth too high. The moduli are Voigt's averages, an upper bound. Neighbours are counted within 1.32 times the cation's usual distance to its three nearest anions, and their means are over the cations. The mean bond length averages each kind of bond's median. The formation energy is from the elements' crystals and molecules, whose runs had their own cutoff and k-meshes, with no correction. The electrons' responses are plain r²SCAN's. The spectrum is of independent electrons on a finer mesh, with the empty bands raised by HSE06's shift. Tauc's line is fitted where α is 30,000 to 200,000 per cm, and no gap is given where it ends well below the cells' lowest transitions. The index is at 633 nm, from ε∞ in a finite field, with that spectrum's dispersion.", "check_against_measurements": {"summary": "Against measurements on dense films and bulk glasses of oxides and oxynitrides, this method's mean error, and its root-mean-square error in a change, were: density 1% low and 5% (45 cases); Young's modulus 18% low and 21% (29 cases); index 1% high and 3% (34 cases); dielectric constant κ 3% low and 37% (76 cases); Tauc gap 13% low and 23% (31 cases, and 1 with no value). Over amorphous materials of all sorts, they were 1% high and 2% for 50 bond lengths, and 1% high and 13% for 53 coordination numbers. No formation energy or thermal conductivity was compared.", "properties": {"density": {"bar": "met", "least_change_taken_as_resolved": "12%"}, "Young's modulus": {"bar": "missed, with an error in a change of 21% (23% among films), against a bar of 11% and 64% for predicting no change", "least_change_taken_as_resolved": "26%"}, "refractive index": {"bar": "missed, with an error in a change of 4.1% among films, against a bar of 3.5% and 19% for predicting no change", "least_change_taken_as_resolved": "7%"}, "dielectric constant κ": {"bar": "missed, with an error in a change of 37% (45% among films), against a bar of 15% and 90% for predicting no change", "least_change_taken_as_resolved": "45%"}, "Tauc gap": {"bar": "missed, with an error in a change of 23%, against a bar of 9% and 39% for predicting no change", "least_change_taken_as_resolved": "26%"}, "mean bond length": {"bar": "missed, with an error in a change of 2.7% among films, against a bar of 2% and 22% for predicting no change", "least_change_taken_as_resolved": "4%"}, "mean coordination number": {"bar": "missed, with an error in a change of 13% (15% among films), against a bar of 10% and 69% for predicting no change", "least_change_taken_as_resolved": "17%"}}}, "atoms_in_the_cell": {"Al": 27, "B": 7, "O": 61, "Si": 5}, "density_g_per_cm3": 2.868, "youngs_modulus_gpa": 132.205, "mean_coordination": 4.333, "mean_bond_length_angstrom": 1.739, "formation_energy_ev_per_atom": -3.056, "static_dielectric_constant": 6.781, "refractive_index": 1.618, "tauc_gap_ev": 6.237, "bulk_modulus_gpa": 93.299, "shear_modulus_gpa": 52.303, "electronic_dielectric_constant": 2.583, "hse06_gap_between_levels_at_gamma_ev": 5.418, "failures": [], "structure_from_the_learned_potential": {"cubic_cell_side_angstrom": 10.369, "positions_angstrom": {"Al": [[5.654, 1.937, 5.896], [6.128, 6.749, 7.038], [1.851, 0.743, 1.806], [5.461, 8.643, 8.732], [6.721, 2.966, 1.122], [3.198, 0.936, 4.425], [7.905, 7.76, 3.011], [4.139, 3.201, 8.593], [8.929, 0.414, 2.246], [8.86, 8.531, 6.089], [3.653, 4.577, 0.983], [4.201, 10.056, 1.011], [0.972, 8.781, 7.601], [5.072, 3.281, 3.196], [2.194, 2.645, 7.041], [6.783, 3.559, 8.273], [9.875, 3.377, 7.012], [4.958, 6.959, 2.437], [2.85, 0.164, 9.001], [7.965, 3.545, 4.236], [2.048, 6.164, 3.319], [5.866, 5.682, 10.051], [1.201, 3.672, 9.828], [3.928, 9.396, 6.184], [0.614, 2.041, 4.679], [8.254, 5.444, 6.236], [4.144, 4.701, 5.695]], "B": [[1.328, 4.838, 5.022], [6.085, 5.92, 4.297], [8.216, 5.451, 1.308], [2.72, 8.684, 3.369], [6.337, 9.67, 1.74], [0.241, 8.192, 4.428], [8.36, 2.058, 9.229]], "O": [[9.235, 8.024, 4.154], [1.093, 10.019, 9.164], [5.269, 6.08, 5.609], [9.292, 9.024, 10.349], [9.296, 1.131, 9.498], [8.595, 2.011, 1.549], [6.868, 3.163, 2.897], [3.419, 3.988, 7.132], [2.089, 1.53, 5.708], [2.673, 5.227, 4.879], [1.244, 8.075, 3.501], [5.851, 0.48, 1.319], [5.418, 4.216, 9.247], [8.767, 6.835, 9.12], [2.629, 9.461, 7.396], [7.1, 9.102, 9.016], [2.416, 5.043, 2.075], [7.299, 1.921, 5.116], [7.349, 5.28, 4.536], [9.767, 5.285, 7.326], [4.589, 0.589, 5.707], [7.796, 7.186, 6.407], [6.323, 7.282, 3.678], [9.458, 8.965, 7.776], [8.109, 6.742, 1.645], [3.1, 9.403, 4.558], [7.636, 9.466, 2.258], [9.209, 4.645, 1.765], [0.166, 0.203, 1.337], [0.979, 7.192, 8.289], [7.886, 9.933, 5.897], [4.961, 3.417, 1.369], [8.794, 3.874, 5.722], [6.929, 5.067, 7.364], [9.811, 3.003, 3.546], [9.295, 0.486, 3.913], [0.357, 8.532, 5.767], [2.95, 3.878, 9.879], [4.244, 9.511, 9.621], [5.403, 8.64, 1.655], [7.172, 2.359, 9.849], [0.29, 5.132, 9.819], [8.494, 2.897, 8.142], [4.136, 1.777, 3.245], [0.554, 5.604, 4.246], [2.826, 9.562, 2.204], [9.812, 1.608, 6.045], [5.667, 2.425, 7.561], [0.848, 2.982, 8.18], [7.227, 4.84, 0.546], [1.586, 1.29, 3.403], [5.733, 6.896, 8.818], [3.395, 7.414, 3.167], [5.171, 8.425, 6.98], [3.188, 1.714, 8.256], [4.663, 6.117, 0.865], [5.175, 5.295, 3.347], [2.901, 0.836, 0.407], [1.009, 3.684, 5.718], [0.683, 2.822, 0.974], [5.044, 3.36, 5.03]], "Si": [[10.208, 6.123, 8.668], [8.54, 0.87, 5.305], [8.538, 8.432, 9.042], [9.775, 3.143, 1.913], [10.195, 10.321, 10.108]]}}, "structure_relaxed_by_dft": {"cubic_cell_side_angstrom": 10.36, "positions_angstrom": {"Al": [[5.648, 1.94, 5.891], [6.131, 6.743, 7.034], [1.846, 0.752, 1.8], [5.458, 8.639, 8.723], [6.718, 2.966, 1.127], [3.19, 0.934, 4.415], [7.899, 7.755, 3.007], [4.142, 3.199, 8.583], [8.914, 0.413, 2.239], [8.852, 8.526, 6.089], [3.644, 4.572, 0.986], [4.192, 10.053, 1.005], [0.978, 8.777, 7.59], [5.059, 3.283, 3.19], [2.196, 2.645, 7.034], [6.782, 3.564, 8.27], [9.868, 3.372, 7.008], [4.95, 6.951, 2.431], [2.849, 0.163, 8.986], [7.955, 3.541, 4.233], [2.036, 6.167, 3.32], [5.871, 5.68, 10.045], [1.205, 3.654, 9.815], [3.934, 9.391, 6.171], [0.619, 2.037, 4.677], [8.257, 5.434, 6.226], [4.131, 4.707, 5.685]], "B": [[1.306, 4.846, 5.03], [6.076, 5.912, 4.297], [8.226, 5.45, 1.304], [2.72, 8.678, 3.359], [6.329, 9.662, 1.735], [0.239, 8.183, 4.425], [8.351, 2.051, 9.223]], "O": [[9.222, 8.018, 4.157], [1.096, 10.009, 9.149], [5.265, 6.076, 5.61], [9.297, 9.0, 10.352], [9.276, 1.112, 9.49], [8.581, 2.016, 1.547], [6.856, 3.164, 2.902], [3.412, 3.99, 7.125], [2.097, 1.535, 5.7], [2.655, 5.244, 4.886], [1.242, 8.06, 3.494], [5.845, 0.488, 1.317], [5.412, 4.223, 9.236], [8.763, 6.82, 9.116], [2.634, 9.455, 7.383], [7.095, 9.094, 9.027], [2.41, 5.03, 2.086], [7.287, 1.925, 5.117], [7.343, 5.272, 4.533], [9.768, 5.277, 7.311], [4.594, 0.589, 5.685], [7.796, 7.177, 6.399], [6.317, 7.272, 3.664], [9.452, 8.952, 7.773], [8.117, 6.744, 1.641], [3.098, 9.392, 4.553], [7.629, 9.453, 2.251], [9.221, 4.643, 1.758], [0.164, 0.207, 1.34], [0.987, 7.186, 8.282], [7.874, 9.929, 5.916], [4.959, 3.422, 1.366], [8.787, 3.862, 5.716], [6.934, 5.066, 7.359], [9.812, 2.997, 3.544], [9.269, 0.484, 3.908], [0.36, 8.533, 5.764], [2.949, 3.872, 9.87], [4.241, 9.508, 9.61], [5.391, 8.632, 1.649], [7.162, 2.361, 9.843], [0.285, 5.105, 9.801], [8.495, 2.902, 8.142], [4.114, 1.785, 3.23], [0.528, 5.615, 4.256], [2.823, 9.562, 2.196], [9.809, 1.603, 6.044], [5.665, 2.428, 7.556], [0.848, 2.965, 8.176], [7.228, 4.831, 0.548], [1.573, 1.271, 3.405], [5.737, 6.894, 8.813], [3.391, 7.406, 3.157], [5.176, 8.418, 6.97], [3.193, 1.713, 8.242], [4.662, 6.106, 0.866], [5.156, 5.286, 3.35], [2.89, 0.841, 0.398], [1.007, 3.681, 5.721], [0.691, 2.807, 0.967], [5.029, 3.358, 5.028]], "Si": [[10.207, 6.114, 8.655], [8.527, 0.87, 5.308], [8.533, 8.42, 9.043], [9.775, 3.139, 1.911], [10.191, 10.305, 10.101]]}}, "run_times": ["melt and quench on the learned potential PET-MAD-S 1.6 (with VASP's single points, to correct its pressure), 6 runs (98 to 103 atoms): 3,797 to 9,754 s each on 4 vCPUs (AMD EPYC).", "r²SCAN+rVV10 relaxation in VASP, 6 runs (98 to 103 atoms): 227 to 373 s each on 16 vCPUs (AMD EPYC, Intel Xeon).", "r²SCAN response to a field in VASP, 4 runs (98 to 103 atoms): 552 to 827 s each on 16 vCPUs (AMD EPYC, Intel Xeon).", "r²SCAN+rVV10 force constants in VASP, 4 runs (98 to 103 atoms): 405 to 591 s each on 16 vCPUs (AMD EPYC).", "r²SCAN+rVV10 elastic constants in VASP, 6 runs (98 to 103 atoms): 530 to 766 s each on 16 vCPUs (AMD EPYC, Intel Xeon).", "HSE06 levels in VASP, 4 runs (98 to 103 atoms): 74 to 150 s each on 16 vCPUs (AMD EPYC, Intel Xeon).", "r²SCAN optical spectrum in VASP, 4 runs (98 to 103 atoms): 278 to 760 s each on 16 vCPUs (AMD EPYC, Intel Xeon)."]}